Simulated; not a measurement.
{"formula": "PbB4O7", "space_group": "Pmn2_1", "property": "second-order optical susceptibility", "method": {"name": "r²SCAN perturbation theory to third order, for the electrons at low frequency with the ions held", "program": "The DFT code, with our own scripts for the figures over directions", "known_error": "In our tests on 17 crystals with gaps over 1.5 eV in r²SCAN, a main entry was typically 15% from the one measured with infrared light and at worst 3 times it, in NaNO₂, and small entries were far rougher."}, "notes": ["The response has local fields but no excitons, and keeps r²SCAN's own gap, which is about 4.8 eV on its k-mesh, though a mesh can miss the band edges.", "d is half of χ⁽²⁾, in Voigt's notation with x, y and z along a, b and c. Symmetry, and Kleinman's at low frequency, gives the entries that aren't listed, and all change sign in the inverted crystal.", "A powder's d is Kurtz and Perry's root mean square over orientations, which ignores phase matching. The largest d is a size, without its sign.", "Miller's ratio is the powder's d over the cube of the mean linear susceptibility.", "Where a cation has a lone pair, as Pb, Bi and Sn can, r²SCAN can greatly overstate the polar distortion, as it did in PbTiO₃ and Sn₂P₂S₆.", "The tests that give the known error had no compound of Pb.", "The values leave out spin–orbit coupling.", "The remaining notes are on the crystal's structure and ground state.", "The gap in r²SCAN is typically 20 to 30% too narrow, by our tests.", "With spin–orbit coupling a gap in r²SCAN is usually too narrow, so it needn't be nearer the real one than the gap without."], "values": {"powder_d_pm_per_V": 1.5, "largest_d_with_pump_and_harmonic_polarised_alike_pm_per_V": 2.14, "light_polarised_for_that_d": "along c", "d_pm_per_V": {"d33": 2.14, "d32": -1.54, "d31": -1.51}, "refractive_indices_for_light_polarised": {"along a": 1.919, "along b": 1.927, "along c": 1.922}, "miller_ratio_pm_per_V": 0.077}, "measured": ["Measured: refractive index 1.935 (at 589 nm, higher of two listed indices).", "Measured: refractive index 1.915 (at 589 nm, lower of two listed indices)."], "structure": {"cell": {"a": 10.858, "b": 4.46, "c": 4.249}, "sites": [["Pb", "2a", 0, 0.1962, 0], ["B", "4b", 0.1221, 0.6741, 0.4926], ["B", "4b", 0.2485, 0.8233, 0.9653], ["O", "2a", 0, 0.7641, 0.3852], ["O", "4b", 0.1367, 0.7304, 0.8245], ["O", "4b", 0.1446, 0.3609, 0.419], ["O", "4b", 0.2194, 0.872, 0.3197]], "relaxed_in": "r²SCAN", "starting_structure": "a measured one from the Crystallography Open Database"}, "ground_state": {"method": "r²SCAN", "program": "dft", "energy_above_hull_meV_per_atom": 0, "magnetic_order": "none"}, "run_times": {"this_property": ["r²SCAN DFPT Raman tensors and χ⁽²⁾ with their ground state (24 atoms, 32 k-points, 50-point k-mesh for the density and further k-points of its own for the field's response): 57 s on 16 vCPUs (AMD EPYC)."]}}